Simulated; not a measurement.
{"formula": "FeAl3", "space_group": "P4_2/mnm", "property": "Seebeck coefficient against doping and temperature", "of": {"carriers": "electrons"}, "method": {"name": "Boltzmann equation at a constant relaxation time, on r²SCAN's bands with spin–orbit coupling", "program": "The DFT code and BoltzTraP2 26.3.1", "known_error": "In our tests on 18 doped crystals with gaps under 1 eV in r²SCAN, it missed 76 measured coefficients by 24 μV/K in the median, and nine in ten by under 100."}, "notes": ["BoltzTraP2 interpolated the bands from 137 k-points that symmetry leaves distinct, and misses further points near the edges by about 2 meV.", "In an intermetallic compound of a transition metal, HSE06 can make the gap far too wide.", "The undoped values hang on the gap, and the coefficient above all on the assumption that electrons and holes have the same relaxation time.", "Each mass is that of one parabolic band with as many electrons and the same conductivity or Seebeck coefficient. Those are of the electrons alone, and count the undoped crystal's own among them.", "The values without an axis are for grains of all orientations side by side.", "While one sign of carrier conducts, the coefficient depends on how the relaxation time changes with energy, and not on its length. The second set of values has scattering in proportion to the density of states, which in doped crystals missed measurements by more, nearly always falling short, and sometimes had the wrong sign.", "Doping only moves the Fermi level in the static crystal's bands, which is crude at 10²¹ per cm³. Phonon drag and polarons are left out, and whether the crystal can be so doped or so heated isn't calculated.", "The remaining notes are on the crystal's structure and ground state.", "r²SCAN puts the magnetic metals Cr, Fe and Co too low in energy beside many of their compounds, so one that has been made can seem unstable, most of all where that element is among its competing phases.", "In an intermetallic compound, boride, carbide or silicide of a transition metal, the gap in r²SCAN can be too wide as well as too narrow."], "caution": "Some of these results are doubtful; see the notes after them.", "values": {"net_doping_per_cm3": [1e+18, 1e+19, 1e+20, 1e+21], "seebeck_coefficient_microvolt_per_K": {"300 K": [-460, -364, -178, -66], "600 K": [111, -35, -269, -137], "900 K": [85, 65, -126, -188]}, "seebeck_coefficient_with_scattering_by_density_of_states_microvolt_per_K": {"300 K": [-324, -307, -119, -11], "600 K": [218, 142, -163, -47], "900 K": [166, 161, 66, -88]}, "seebeck_coefficient_by_axis_microvolt_per_K": {"a": {"300 K": [-470, -368, -184, -73], "600 K": [107, -45, -280, -148], "900 K": [83, 62, -140, -201]}, "c": {"300 K": [-450, -360, -172, -58], "600 K": [115, -24, -255, -122], "900 K": [87, 69, -109, -169]}}, "conductivity_over_relaxation_time_1e18_per_ohm_m_s": {"300 K": [0.026, 0.23, 2.2, 14], "600 K": [0.53, 0.5, 1.7, 12], "900 K": [2.2, 2.1, 2.2, 11]}, "conductivity_over_relaxation_time_by_axis_1e18_per_ohm_m_s": {"a": {"300 K": [0.02, 0.18, 1.7, 12], "600 K": [0.42, 0.4, 1.4, 11], "900 K": [1.8, 1.8, 1.9, 9.8]}, "c": {"300 K": [0.039, 0.34, 3.2, 18], "600 K": [0.75, 0.7, 2.3, 16], "900 K": [2.9, 2.8, 2.9, 13]}}, "undoped_seebeck_coefficient_microvolt_per_K": {"300 K": 181, "600 K": 125, "900 K": 87}, "undoped_seebeck_coefficient_with_scattering_by_density_of_states_microvolt_per_K": {"300 K": 348, "600 K": 224, "900 K": 166}, "undoped_seebeck_coefficient_by_axis_microvolt_per_K": {"a": {"300 K": 163, "600 K": 122, "900 K": 85}, "c": {"300 K": 198, "600 K": 128, "900 K": 89}}, "undoped_conductivity_over_relaxation_time_1e18_per_ohm_m_s": {"300 K": 0.014, "600 K": 0.54, "900 K": 2.2}, "undoped_conductivity_over_relaxation_time_by_axis_1e18_per_ohm_m_s": {"a": {"300 K": 0.01, "600 K": 0.43, "900 K": 1.8}, "c": {"300 K": 0.022, "600 K": 0.77, "900 K": 2.9}}, "undoped_carriers_of_each_sign_per_cm3": {"300 K": 2.1e+17, "600 K": 9.8e+18, "900 K": 5.3e+19}, "fermi_level_above_the_conduction_band_bottom_eV": {"300 K": [-0.11, -0.05, 0.02, 0.15], "600 K": [-0.16, -0.14, -0.04, 0.12], "900 K": [-0.18, -0.17, -0.11, 0.07]}, "conductivity_mass_in_electron_masses": {"300 K": [1.2, 1.2, 1.3, 2.0], "600 K": [1.7, 1.7, 1.7, 2.3], "900 K": [2.2, 2.2, 2.2, 2.6]}, "seebeck_mass_in_electron_masses": {"300 K": [1.7, 1.7, 1.7, 2.3], "600 K": [2.1, 2.1, 2.1, 2.7], "900 K": [2.6, 2.6, 2.6, 3.0]}, "highest_power_factor_over_relaxation_time_1e10_W_per_m_K2_s": {"300 K": 7.1, "600 K": 23, "900 K": 39}, "doping_at_that_power_factor_per_cm3": {"300 K": 2e+20, "600 K": 1e+21, "900 K": 1e+21}, "seebeck_coefficient_at_that_power_factor_microvolt_per_K": {"300 K": -142, "600 K": -137, "900 K": -188}, "gap_of_these_bands_eV": 0.28}, "structure": {"cell": {"a": 6.239, "c": 6.265}, "sites": [["Fe", "4f", 0.1544, 0.1544, 0], ["Al", "4c", 0, 0.5, 0], ["Al", "8j", 0.344, 0.344, 0.2628]], "relaxed_in": "r²SCAN", "starting_structure": "a calculated one from the Alexandria database"}, "ground_state": {"method": "r²SCAN", "program": "dft", "energy_above_hull_meV_per_atom": 19, "magnetic_order": "none"}, "notes_on_the_results": {"notes": ["The undoped crystal's own electrons and holes change the coefficient by 10 μV/K or more up to 10¹⁸ per cm³ at 300 K, up to 10²⁰ at 600 K and up to 10²⁰ at 900 K, and the second set's often at heavier doping and lower temperature too. Those values, of which some even have their sign reversed, hang on the gap, and on giving electrons and holes the same relaxation time. HSE06 gives these bands a gap of 0.65 eV.", "The bands have a gap of 0.28 eV, against a gap of 0.28 eV without spin–orbit coupling.", "Within 0.3 eV of their bottom, the conduction bands have minima at a point near k = (0, 0, 0.38) (2 valleys) and at a point near k = (0.5, 0, 0.28) (4 valleys, 0.25 eV higher). Here k is in the reciprocal axes of the conventional cell. Valleys with a barrier of under 15 meV between them count as one.", "The highest power factor is sought among the dopings of 10¹⁷ to 10²¹ per cm³ that give the coefficient the carriers' own sign, and leave the Fermi level within 0.5 eV of the gap. At 600 and 900 K it is still rising at one of those limits."]}, "run_times": {"this_property": ["r²SCAN+SOC single point with band energies, 4 runs (16 atoms, 5×5×5 k-mesh): from 9 s (bands at 8 k-points) to 27 s (bands at 101 k-points) on 16 vCPUs (AMD EPYC), summing to 65 s.", "BoltzTraP2, band interpolation and Boltzmann transport (16 atoms, 14 bands, 137 irreducible k-points): 8 s on 4 vCPUs (AMD EPYC).", "BoltzTraP2, band interpolation and search for valleys (16 atoms, 14 bands, 137 irreducible k-points): 8 s on 4 vCPUs (AMD EPYC).", "Together these used 18 vCPU-minutes."]}}